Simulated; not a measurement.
{"formula": "NiHf2S4", "space_group": "Cm", "property": "band gap", "method": {"name": "HSE06, without phonons or spin–orbit coupling, but for the values that name the coupling", "program": "dft", "known_error": "In our tests on eight compounds of Cr, Fe, Co or Ni without moments, HSE06's gap was always wider than the measured one, by 0.5 to 2.3 eV, about as much as it lay above plain r²SCAN's."}, "notes": ["The change that spin–orbit coupling makes to the gap is from HSE06 made self-consistent with it.", "Coordinates of k are in the reciprocal axes of the conventional cell."], "structure": {"cell": {"a": 13.202, "b": 3.657, "c": 6.251, "beta": 118.33}, "sites": [["Ni", "2a", 0, 0, 0], ["Hf", "2a", 0.1776, 0, 0.5025], ["Hf", "2a", 0.6718, 0, 0.0093], ["S", "2a", 0.0508, 0, 0.7089], ["S", "2a", 0.3012, 0, 0.2972], ["S", "2a", 0.5464, 0, 0.2173], ["S", "2a", 0.8017, 0, 0.798]], "relaxed_in": "r²SCAN", "starting_structure": "a guess, made by putting other elements into another crystal's structure, and relaxing or resizing it with learned potentials"}, "values": {"band_gap_eV": 0.88, "gap_type": "direct", "valence_top_at": "Γ", "conduction_bottom_at": "Γ", "least_direct_gap_eV": 0.88, "band_gap_with_spin_orbit_eV": 0.87, "gap_type_with_spin_orbit": "indirect, but nearly direct", "least_direct_gap_with_spin_orbit_eV": 0.89}, "ground_state": {"method": "r²SCAN", "program": "dft", "energy_above_hull_meV_per_atom": 13, "band_gap_eV": 0.29, "band_gap_with_spin_orbit_eV": 0.28, "magnetic_order": "none"}, "notes_on_the_results": {"notes": ["The conduction bands are as low at the zone-boundary point k = (0.5, 0.5, −0.5), to within 0.01 eV.", "The coupling changes the ground state's gap, and its direct gaps on average, by so little that the bands are taken not to be inverted by it."]}, "run_times": {"this_property": ["HSE06 single point with band energies, 2 runs (7 atoms, 135 k-points): 32 s (bands at 5 k-points) and 37 s (bands at 4 k-points) on 16 vCPUs (AMD EPYC).", "HSE06 single point (7 atoms, 135 k-points): 71 s on 16 vCPUs (AMD EPYC).", "HSE06+SOC single point with band energies, 2 runs (7 atoms, 135 k-points): 4.5 min (bands at 2 k-points) and 5.9 min (bands at 5 k-points) on 16 vCPUs (AMD EPYC).", "Together these used 3.4 vCPU-hours."]}}